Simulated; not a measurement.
{"formula": "Sr8Ag2P", "space_group": "C2/m", "property": "Bader charges", "method": {"name": "r²SCAN+rVV10, with Bader's analysis of the density", "program": "our DFT code", "known_error": "In our tests on over 100 crystals, our DFT code's and VASP's mean charges of an element differed by 0.01 e in the median, and by about 0.3 e at most, in perchlorates, where our DFT code's match a calculation with all the electrons."}, "notes": ["Sites are numbered by element in the order of the structure's list, and are given only where an element's atoms differ by 0.05 e or more.", "A Bader charge is not an oxidation state: in a salt it's usually smaller, and in an alloy it also counts how the atoms share the space.", "Our own script averages the atoms' charges, and gives any maximum of the density on a bond between two like atoms of a non-metal or metalloid to those atoms.", "Electrons between the atoms, as in an electride, count as an atom's unless the density has a maximum there."], "caution": "The crystal's structure or ground state is in some doubt; see the notes after the results.", "structure": {"cell": {"a": 14.708, "b": 8.03, "c": 8.296, "beta": 90.51}, "sites": [["Sr", "4i", 0.1976, 0, 0.1099], ["Sr", "4i", 0.2964, 0, 0.6011], ["Sr", "8j", 0.0407, 0.2504, 0.7516], ["Ag", "4i", 0.0943, 0, 0.4578], ["P", "2a", 0, 0, 0]], "relaxed_in": "r²SCAN+rVV10", "starting_structure": "a calculated one from the Alexandria database"}, "values": {"mean_charges_e": {"Sr": 0.75, "Ag": -1.73, "P": -2.16}, "charges_of_unlike_sites_e": {"Sr1": 0.87, "Sr2": 0.63, "Sr3": 0.74}, "mean_basin_volumes_Å3": {"Sr": 41.6, "Ag": 51.9, "P": 44.7}, "electrons_outside_the_atoms_per_formula_unit": 0.35}, "ground_state": {"method": "r²SCAN+rVV10", "program": "our DFT code", "energy_above_hull_meV_per_atom": 90, "magnetic_order": "ferromagnetic", "kind_of_order_is_decided_in_this_method": false}, "notes_on_the_results": {"notes": ["The density has maxima away from the nuclei, whose 0.35 electrons per formula unit belong to no atom.", "The remaining notes are on the crystal's structure and ground state.", "The magnetic order is undecided, since no order with opposed spins was tried. DFT often gives a metal weak moments that the real one lacks, so this one's may not be real."]}, "run_times": {"this_property": ["Our DFT code, r²SCAN+rVV10 single point with Bader charges (11 atoms, 200 k-points, spin-polarised): 15 min on 16 vCPUs (Intel Xeon)."]}}